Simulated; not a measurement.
{"formula": "Mg2SiO4", "space_group": "Fd-3m", "property": "point defect", "of": {"defect": "Mg vacancy"}, "method": {"name": "HSE06 supercell at one k-point, with the atoms held where r²SCAN left them after a search in PBEsol, and corrected for its size", "program": "VASP 6.6.1, with our DFT code for the band gap and the permittivities, and pydefect 0.10.1 for the correction", "known_error": "This sort of defect wasn't checked systematically, but donors' levels deeper than 0.1 eV were 0.3 eV from measured ones on average, and anion vacancies' 0.5 eV; it binds localised holes less deeply than our study in r²SCAN, by up to 2 eV in the widest gaps."}, "notes": ["At a charge of 0 or above, the vacancy's holes can bond the anions around it in many ways. So further starting structures brought those anions together, or moved one towards the empty site. The most promising new structures, if any, were also relaxed in r²SCAN, and count where it finds them clearly lower. A still lower one isn't ruled out.", "Only the nearest neighbours are listed, so longer bonds may be left out.", "The remaining notes are on the crystal's structure and ground state.", "A real form can lie above another if it is made at high pressure or temperature. DFT can also misrank two forms, as r²SCAN puts rutile above anatase, and hcp Co above bcc.", "The gap in r²SCAN is typically 20 to 30% too narrow, by our tests."], "caution": "Some of these results are doubtful; see the notes after them.", "structure": {"origin_choice": 2, "cell": {"a": 8.061}, "sites": [["Mg", "16c", 0, 0, 0], ["Si", "8b", 0.375, 0.375, 0.375], ["O", "32e", 0.2558, 0.2558, 0.2558]], "relaxed_in": "r²SCAN", "starting_structure": "a calculated one from the Materials Project"}, "values": {"host_band_gap_eV": 6.98, "stable_charges": null, "transition_levels": [{"charges": "+2/-1", "above_valence_band_eV": null, "below_conduction_band_eV": null}, {"charges": "-1/-2", "above_valence_band_eV": 1.79, "below_conduction_band_eV": 5.19}]}, "ground_state": {"method": "r²SCAN", "program": "our DFT code", "energy_above_hull_meV_per_atom": 55, "magnetic_order": "none"}, "notes_on_the_results": {"notes": ["Charges from +4 to −2 were calculated, in a supercell of 84 atoms whose images lie 9.9 Å apart. There, at one mean-value k-point, away from Γ, VASP relaxed 38 defect structures with PBEsol, and then, with r²SCAN, the best at each charge that the defect held. A relaxation stops, often at its first step in the second functional, once it is predicted to gain under 4 meV more in the first or 8 meV in the second, and that gain is counted. One that runs out of steps may have up to 50 meV left. The size correction (after Kumagai and Oba) uses a static permittivity of 7.5.", "VASP then ran HSE06 on three of the defect's structures and on the perfect cell, with the atoms held. Those are the states that were stable in r²SCAN or might become so, and the hybrid hasn't tested any other charge. The valence-band top is the perfect cell's highest level, moved by r²SCAN's step from its k-point to the true top, and the gap of 7.0 eV is HSE06's by our DFT code.", "As the Fermi level rises through the gap, the defect's charge seems to go from +2 to −1, then −2. (+2/−1) isn't settled: at a charge of +1, no state was found that holds its electron, but with a calculated band mass of 0.41 free-electron masses that would be bound too tightly for a hydrogen-like model. The charge of +2 may not be stable at all, since the state at a charge of 0 may lie lower. The charge of −1 may not be stable at all, since the state at a charge of +1 may lie lower. (−1/−2) lies 1.79 eV above the valence-band top and 5.19 eV below the conduction-band bottom.", "Counting from the valence-band top, the study from r²SCAN's energies, in the same gap, has (+2/−1) unsettled at 0.38 eV; (−1/−2) at 2.72 eV. That study's energy at a charge of −1 isn't plain r²SCAN's, whose self-interaction tends to spread a carrier. The trapped hole's energy is taken from its orbital, as calculated in the same structure without that carrier. Not all of that study's levels are settled.", "At a charge of −2, its 6 nearest O (at first 2.06 Å away) move about 0.1 Å outwards. At a charge of −1, with one unpaired electron and 73% of the atoms' spin on one O, its 6 nearest O (at first 2.06 Å away) move about 0.1 Å outwards. At a charge of +2, one O atom nearby moves 1.9 Å, into the empty site, and then has 2 O at 1.44 to 1.58 Å.", "At a charge of +2, HSE06 leaves a force of 1.5 eV/Å, net of any in the perfect cell, on an atom, so that state might gain up to some tenths of an eV by relaxing. With self-interaction taken out, the study in r²SCAN traps a hole 2.72 eV from the valence-band top, at a charge of −1. Methods can differ by half an eV or more on such a carrier, even on one structure.", "These further numbers aren't settled. By HSE06's own states, at +2, −1 and −2, (+2/−1) lies 0.69 eV above the valence-band top.", "HSE06 often makes so wide a gap too narrow, by a few tenths of an eV or, in the widest, by over 2 eV, so levels may lie further from one edge or both than is given, and one just inside the true gap may be missed.", "The remaining notes are on the crystal's structure and ground state.", "The crystal lies 55 meV per atom above another structure of this formula, a measured one (COD 9014297) in space group Pnma."]}, "run_times": {"this_property": ["Our DFT code, r²SCAN single point (14 atoms, 4×4×4 k-mesh): 2 s on 4 vCPUs (AMD EPYC 9R45).", "Our DFT code, HSE06 single point with band energies (14 atoms, 4×4×4 k-mesh, bands at 1 k-point): 18 s on 16 vCPUs (AMD EPYC).", "Our DFT code, r²SCAN single point with band energies (14 atoms, 5×5×5 k-mesh, bands at 4 k-points): 6 s on 4 vCPUs (AMD EPYC).", "Our DFT code, r²SCAN DFPT Γ-point phonons, permittivity and Born charges with their ground state (14 atoms, 4×4×4 k-mesh, further k-points of its own for the field's response): 22 s on 4 vCPUs (AMD EPYC 9R45).", "pydefect, finite-size charge corrections, 52 runs: 2 to 5 s each on 4 vCPUs (AMD EPYC), summing to 2.2 min.", "Its runs, timed or not, include those on the perfect crystal, and the semilocal search for the defect's structures."]}}